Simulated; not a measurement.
{"material": "Ccce AuSn₄(001) on P4/nmm InBi(001)", "family": "joints between two conductors", "design": {"substrate": "InBi", "film": "AuSn4", "fit": 1}, "method": "One abrupt interface between two stoichiometric slabs in vacuum, at 0 K, with the film strained to the substrate. Indices are on the axes of each space group's standard setting. Each crystal was relaxed beforehand in r²SCAN+rVV10 in VASP. The learned potential PET-MAD ranked its faces and endings, and with D3 chose the arrangement, and but for magnetic metals and some other magnets set the film's thinning and inner displacements and each slab's far face, which DFT holds as they are. r²SCAN+rVV10 in our DFT code (PAW, 480 eV, dipole correction) relaxed up to 6 Å on each side of the interface, and the same atoms of each slab alone, for up to three pairs of endings. The values are those of the pair with the highest work of separation less the cost of its two cuts, which is the potential's less what the bare slabs gain in DFT.", "check_against_measurements": {"summary": "The works were compared with published values for 30 pairs. The 6 pairs of solid elements, whose values rest on estimated surface energies, were 0.27 J/m² off (root mean square), but the 24 of a metal on a carbide, nitride or boride, mostly measured as liquid drops and then raised by 28% (the median by which the solid metals' calculated surface energies exceed their liquids' measured surface tensions), were 1.3 J/m² too high on average, and their differences hardly beat predicting none (1.15 against 1.26 J/m²). The work functions of 41 faces, nearly all of elements, were 0.31 eV off, and 0.11 eV too low on average. Works between other compounds, and the distance, are unchecked. About a fifth of the library was added after this comparison: most of its magnets, ordered alloys and semimetals, every crystal of over 24 atoms, and those with Pr, Nd or a noble gas.", "properties": {"work of separation": {"bar": "missed, with an error in a change of 1.18 J/m², against a bar of 0.45 and 1.44 for predicting no change", "least_change_taken_as_resolved": "1.45 J/m²"}, "contact potential": {"bar": "missed, with an error in a change of 0.41 eV, against a bar of 0.30 and 0.82 for predicting no change", "least_change_taken_as_resolved": "0.45 eV"}}}, "warnings": ["Nothing tests how far the two crystals would react in time, or whether this interface could be grown. Other faces, endings or oxygen contents can give very different values."], "caution": "Some of these results are doubtful; see the notes after them.", "substrate": {"formula": "InBi", "space_group": "P4/nmm", "lattice_lengths_A": [4.867, 4.867, 5.165], "face": "(001)", "cells_in_the_ending": 1, "outer_planes_before_relaxing": "Bi, In₂ at 1.9 Å", "on_the_relaxed_bare_face": "each element's outermost atom lies at a depth of 0.0 Å for Bi and 1.8 Å for In", "bare_work_function_eV": 4.47}, "film": {"formula": "AuSn4", "space_group": "Ccce", "lattice_lengths_A": [6.533, 11.803, 6.516], "face": "(001)", "cells_in_the_ending": 1, "outer_planes_before_relaxing": "Sn₂, Au at 1.1 Å, Sn₂ at 2.2 Å", "on_the_relaxed_bare_face": "each element's outermost atom lies at a depth of 0.0 Å for Sn and 1.4 Å for Au", "note": "The lattice lengths are the unstrained crystal's, and the bare levels the strained film's.", "bare_work_function_eV": 4.33}, "fit": "3 cells of AuSn₄(001) on 5 of InBi(001), with [110] along [110], in 118.5 Å² and 120 atoms; the film is strained by +3.3% and −0.8% in the plane and −1.1% along its normal", "values": {"work_of_separation_J_per_m2": 0.5, "shortest_distance_across_A": 2.95, "contact_potential_eV": -0.14}, "standard_errors": {}, "definitions": {"work_of_separation_J_per_m2": "The energy to part the interface into two relaxed slabs, with the film still strained.", "shortest_distance_across_A": "The shortest distance between an atom of the substrate and one of the film.", "contact_potential_eV": "The film's work function less the substrate's, on the bare faces that join."}, "search": ["the learned potential PET-MAD, with D3's dispersion, relaxed 32 placings, and has a work of separation of 0.52 J/m² for this one", "InBi ends, before relaxing and in one cell of its face, in Bi, In₂ at 1.9 Å", "AuSn₄ ends, before relaxing and in one cell of its face, in Sn₂, Au at 1.1 Å, Sn₂ at 2.2 Å"], "other_endings": [], "bonding": "shortest distance across 2.95 Å (Sn–Bi, the film's atom first); contacts within 1.17 times their covalent radii and 0.7 Å of both atoms' shortest: Sn–Bi 4.2 per nm² at 2.95–3.34 Å, Au–Bi 0.8 per nm² at 3.29 Å", "structure": {"cell_A": [[4.867, 4.867, 0.0], [-14.602, 9.735, 0.0], [0.0, 0.0, 40.96]], "symbols": "Bi In In Bi Bi In In Bi Bi In In Bi Bi In In Bi Bi In In Bi Bi In In Bi Bi In In Bi Bi In In Bi Bi In In Bi Bi In In Bi Bi In In Bi Bi In In Bi Bi In In Bi Bi In In Bi Bi In In Bi Sn Sn Au Sn Sn Sn Sn Au Sn Sn Sn Sn Au Sn Sn Sn Sn Au Sn Sn Sn Sn Au Sn Sn Sn Sn Au Sn Sn Sn Sn Au Sn Sn Sn Sn Au Sn Sn Sn Sn Au Sn Sn Sn Sn Au Sn Sn Sn Sn Au Sn Sn Sn Sn Au Sn Sn", "substrate_atoms": 60, "positions_from_the_learned_potential_A": [[-9.72, 12.18, 6.62], [-9.73, 9.74, 8.41], [-7.29, 12.17, 8.41], [-7.3, 9.74, 10.3], [-9.73, 12.17, 11.62], [-9.73, 9.73, 13.52], [-7.3, 12.17, 13.52], [-7.3, 9.73, 15.41], [-9.81, 12.21, 16.88], [-9.89, 9.76, 18.78], [-7.32, 12.21, 18.61], [-7.36, 9.87, 20.54], [-4.85, 7.31, 6.62], [-4.86, 4.87, 8.41], [-2.42, 7.3, 8.41], [-2.43, 4.87, 10.3], [-4.87, 7.3, 11.62], [-4.87, 4.87, 13.52], [-2.43, 7.3, 13.52], [-2.43, 4.87, 15.41], [-4.97, 7.34, 16.66], [-4.8, 4.87, 18.45], [-2.41, 7.18, 18.35], [-2.46, 4.86, 20.39], [-9.72, 7.31, 6.62], [-4.86, 9.74, 8.41], [-7.29, 7.3, 8.41], [-7.3, 4.87, 10.3], [-9.73, 7.3, 11.62], [-4.87, 9.73, 13.52], [-7.3, 7.3, 13.52], [-2.43, 9.73, 15.41], [-9.72, 7.38, 16.79], [-4.98, 9.75, 18.54], [-7.32, 7.39, 18.68], [-2.41, 9.64, 20.15], [0.01, 2.44, 6.62], [0.0, 0.0, 8.41], [-12.16, 12.17, 8.41], [-12.17, 9.74, 10.3], [-0.0, 2.43, 11.62], [0.0, 0.0, 13.52], [2.43, 2.43, 13.52], [-12.17, 9.73, 15.41], [0.03, 2.34, 16.85], [4.75, 4.85, 18.84], [2.38, 2.38, 18.8], [-12.32, 9.64, 20.72], [0.01, 7.31, 6.62], [0.0, 4.87, 8.41], [-2.42, 2.44, 8.41], [2.43, 4.87, 10.3], [-0.0, 7.3, 11.62], [-0.0, 4.87, 13.52], [-2.43, 2.43, 13.52], [2.43, 4.87, 15.41], [0.18, 7.27, 16.68], [0.04, 4.84, 18.59], [-2.4, 2.35, 18.73], [2.27, 4.78, 20.68], [-4.55, 6.86, 34.31], [-1.29, 7.03, 34.34], [-5.37, 4.51, 33.15], [-3.32, 2.69, 32.45], [-7.41, 6.34, 32.45], [-4.13, 6.1, 31.19], [-1.73, 7.79, 31.21], [0.32, 6.14, 30.18], [-3.62, 3.84, 29.17], [-7.11, 5.19, 29.17], [-4.43, 7.08, 28.03], [-1.43, 6.81, 28.04], [-5.37, 4.52, 26.96], [-3.26, 2.87, 26.11], [-7.47, 6.19, 26.14], [-4.12, 5.97, 24.71], [-1.7, 7.91, 24.72], [0.38, 6.17, 24.12], [-3.39, 3.59, 23.04], [-7.22, 5.4, 23.04], [-11.04, 8.49, 34.31], [-7.78, 8.65, 34.34], [-6.99, 11.0, 33.15], [-4.94, 9.18, 32.45], [-9.04, 12.83, 32.45], [-10.62, 7.72, 31.19], [-8.22, 9.41, 31.21], [-6.17, 7.76, 30.18], [-5.24, 10.33, 29.17], [-8.74, 11.68, 29.17], [-10.92, 8.71, 28.03], [-7.92, 8.44, 28.04], [-7.03, 11.02, 26.99], [-4.97, 9.3, 26.07], [-9.05, 12.73, 25.94], [-10.71, 7.48, 24.68], [-8.28, 9.55, 24.74], [-6.23, 7.71, 24.13], [-5.34, 9.99, 22.9], [-8.71, 11.84, 22.76], [1.94, 5.24, 34.31], [0.34, 0.54, 34.34], [1.12, 2.89, 33.15], [-11.43, 10.8, 32.45], [-0.92, 4.72, 32.45], [2.36, 4.48, 31.19], [-0.11, 1.3, 31.21], [-12.66, 9.38, 30.18], [-11.73, 11.95, 29.17], [-0.62, 3.57, 29.17], [2.06, 5.46, 28.03], [0.19, 0.32, 28.04], [1.15, 2.85, 27.0], [-11.41, 10.89, 25.94], [-0.88, 4.57, 26.02], [2.46, 4.43, 24.88], [0.02, 1.55, 24.64], [-12.64, 9.39, 23.9], [-11.75, 11.98, 22.79], [-0.26, 3.92, 22.72]], "relaxed_positions_A": [[-9.72, 12.18, 6.62], [-9.73, 9.74, 8.41], [-7.29, 12.17, 8.41], [-7.3, 9.74, 10.3], [-9.73, 12.17, 11.62], [-9.73, 9.73, 13.52], [-7.3, 12.17, 13.52], [-7.3, 9.73, 15.41], [-9.78, 12.26, 16.87], [-9.91, 9.8, 18.73], [-7.33, 12.11, 18.65], [-7.38, 9.77, 20.61], [-4.85, 7.31, 6.62], [-4.86, 4.87, 8.41], [-2.42, 7.3, 8.41], [-2.43, 4.87, 10.3], [-4.87, 7.3, 11.62], [-4.87, 4.87, 13.52], [-2.43, 7.3, 13.52], [-2.43, 4.87, 15.41], [-5.0, 7.38, 16.67], [-4.77, 4.88, 18.45], [-2.41, 7.16, 18.25], [-2.46, 5.04, 20.46], [-9.72, 7.31, 6.62], [-4.86, 9.74, 8.41], [-7.29, 7.3, 8.41], [-7.3, 4.87, 10.3], [-9.73, 7.3, 11.62], [-4.87, 9.73, 13.52], [-7.3, 7.3, 13.52], [-2.43, 9.73, 15.41], [-9.7, 7.38, 16.84], [-4.97, 9.74, 18.63], [-7.3, 7.31, 18.73], [-2.36, 9.53, 20.17], [0.01, 2.44, 6.62], [0.0, 0.0, 8.41], [-12.16, 12.17, 8.41], [-12.17, 9.74, 10.3], [0.0, 2.43, 11.62], [0.0, 0.0, 13.52], [2.43, 2.43, 13.52], [-12.17, 9.73, 15.41], [0.04, 2.41, 16.94], [4.78, 4.88, 18.87], [2.42, 2.44, 18.9], [-12.26, 9.59, 20.73], [0.01, 7.31, 6.62], [0.0, 4.87, 8.41], [-2.42, 2.44, 8.41], [2.43, 4.87, 10.3], [0.0, 7.3, 11.62], [0.0, 4.87, 13.52], [-2.43, 2.43, 13.52], [2.43, 4.87, 15.41], [0.2, 7.24, 16.72], [0.1, 4.89, 18.74], [-2.39, 2.46, 18.82], [2.36, 4.9, 20.79], [-4.57, 6.83, 34.31], [-1.31, 7.0, 34.33], [-5.39, 4.48, 33.14], [-3.35, 2.66, 32.44], [-7.44, 6.31, 32.45], [-4.15, 6.07, 31.19], [-1.76, 7.76, 31.2], [0.29, 6.11, 30.18], [-3.64, 3.81, 29.17], [-7.14, 5.16, 29.17], [-4.45, 7.05, 28.03], [-1.46, 6.78, 28.04], [-5.39, 4.51, 26.94], [-3.32, 2.8, 26.1], [-7.47, 6.21, 26.11], [-4.16, 5.9, 24.68], [-1.71, 7.89, 24.72], [0.32, 6.08, 24.1], [-3.46, 3.48, 23.03], [-7.12, 5.41, 23.02], [-11.06, 8.46, 34.31], [-7.8, 8.62, 34.33], [-7.01, 10.97, 33.14], [-4.97, 9.15, 32.44], [-9.06, 12.8, 32.45], [-10.64, 7.69, 31.19], [-8.25, 9.38, 31.2], [-6.2, 7.73, 30.18], [-5.26, 10.3, 29.17], [-8.76, 11.65, 29.17], [-10.94, 8.68, 28.03], [-7.95, 8.41, 28.04], [-7.03, 11.0, 26.95], [-4.96, 9.29, 26.1], [-9.08, 12.7, 26.0], [-10.69, 7.51, 24.68], [-8.26, 9.54, 24.73], [-6.19, 7.75, 24.11], [-5.25, 10.02, 22.9], [-8.77, 11.86, 22.84], [1.92, 5.21, 34.31], [0.31, 0.51, 34.33], [1.1, 2.86, 33.14], [-11.46, 10.77, 32.44], [-0.95, 4.69, 32.45], [2.34, 4.45, 31.19], [-0.13, 1.27, 31.2], [-12.69, 9.35, 30.18], [-11.75, 11.92, 29.17], [-0.65, 3.54, 29.17], [2.04, 5.43, 28.03], [0.17, 0.29, 28.04], [1.1, 2.82, 26.98], [-11.43, 10.88, 26.0], [-0.95, 4.53, 26.03], [2.4, 4.4, 24.89], [-0.06, 1.48, 24.67], [-12.67, 9.37, 23.99], [-11.83, 11.91, 22.86], [-0.31, 3.8, 22.7]], "largest_force_eV_per_A": 0.042}, "notes_on_the_results": {"warnings": ["The calculated cell of InBi differs in shape from its measured one by over 5%, so the fit and the strains may not be the real crystal's."]}, "run_times": ["structure search with the learned potential PET-MAD and D3 (120 atoms): 121 s on 16 vCPUs (AMD EPYC).", "r²SCAN+rVV10 relaxation of a slab in our DFT code, 3 runs (60 to 120 atoms): 62 to 597 s each on 16 vCPUs (AMD EPYC).", "r²SCAN+rVV10 single point of a slab in our DFT code (120 atoms): 125 s on 60 vCPUs (AMD EPYC).", "r²SCAN+rVV10 single point of a slab in our DFT code, 2 runs (60 atoms): 37 to 83 s each on 16 vCPUs (AMD EPYC)."]}